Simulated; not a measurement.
{"material": "P6/mmm YSi₂(10-11) on Cmcm Fe₃Al₂Si₄(001)", "family": "joints between two conductors", "design": {"substrate": "Fe3Al2Si4", "film": "YSi2 P6/mmm", "fit": 1}, "method": "One abrupt interface between two stoichiometric slabs in vacuum, at 0 K, with the film strained to the substrate. Indices are on the axes of each space group's standard setting. Each crystal was relaxed beforehand in r²SCAN+rVV10 in VASP. The learned potential PET-MAD ranked its faces and endings, and with D3 chose the arrangement, and but for magnetic metals and some other magnets set the film's thinning and inner displacements and each slab's far face, which DFT holds as they are. r²SCAN+rVV10 in our DFT code (PAW, 480 eV, dipole correction) relaxed up to 6 Å on each side of the interface, and the same atoms of each slab alone, for up to three pairs of endings. The values are those of the pair with the highest work of separation less the cost of its two cuts, which is the potential's less what the bare slabs gain in DFT.", "check_against_measurements": {"summary": "The works were compared with published values for 30 pairs. The 6 pairs of solid elements, whose values rest on estimated surface energies, were 0.27 J/m² off (root mean square), but the 24 of a metal on a carbide, nitride or boride, mostly measured as liquid drops and then raised by 28% (the median by which the solid metals' calculated surface energies exceed their liquids' measured surface tensions), were 1.3 J/m² too high on average, and their differences hardly beat predicting none (1.15 against 1.26 J/m²). The work functions of 41 faces, nearly all of elements, were 0.31 eV off, and 0.11 eV too low on average. Works between other compounds, and the distance, are unchecked. About a fifth of the library was added after this comparison: most of its magnets, ordered alloys and semimetals, every crystal of over 24 atoms, and those with Pr, Nd or a noble gas.", "properties": {"work of separation": {"bar": "missed, with an error in a change of 1.18 J/m², against a bar of 0.45 and 1.44 for predicting no change", "least_change_taken_as_resolved": "1.45 J/m²"}, "contact potential": {"bar": "missed, with an error in a change of 0.41 eV, against a bar of 0.30 and 0.82 for predicting no change", "least_change_taken_as_resolved": "0.45 eV"}}}, "warnings": ["Nothing tests how far the two crystals would react in time, or whether this interface could be grown. Other faces, endings or oxygen contents can give very different values."], "caution": "Some of these results are doubtful; see the notes after them.", "substrate": {"formula": "Fe3Al2Si4", "space_group": "Cmcm", "lattice_lengths_A": [3.621, 12.104, 9.961], "face": "(001)", "cells_in_the_ending": 1, "outer_planes_before_relaxing": "FeAl, FeSi₂ at 1.4 Å, FeAl at 2.7 Å", "on_the_relaxed_bare_face": "each element's outermost atom lies at a depth of 0.0 Å for Al, 0.3 Å for Fe and 1.1 Å for Si", "bare_work_function_eV": 4.03}, "film": {"formula": "YSi2", "space_group": "P6/mmm", "lattice_lengths_A": [4.067, 4.067, 3.975], "face": "(10-11)", "cells_in_the_ending": 1, "outer_planes_before_relaxing": "Si, Y at 0.4 Å, Si at 0.9 Å, Si at 2.6 Å", "on_the_relaxed_bare_face": "each element's outermost atom lies at a depth of 0.0 Å for Si and 0.6 Å for Y", "note": "The lattice lengths are the unstrained crystal's, and the bare levels the strained film's.", "bare_work_function_eV": 4.07}, "fit": "3 cells of YSi₂(10-11) on 3 of Fe₃Al₂Si₄(001), with [01-1-1] along [310], in 65.7 Å² and 126 atoms; the film is strained by +2.3% and −0.8% in the plane and −0.1% along its normal", "values": {"work_of_separation_J_per_m2": 3.0, "shortest_distance_across_A": 2.26, "contact_potential_eV": 0.04}, "standard_errors": {}, "definitions": {"work_of_separation_J_per_m2": "The energy to part the interface into two relaxed slabs, with the film still strained.", "shortest_distance_across_A": "The shortest distance between an atom of the substrate and one of the film.", "contact_potential_eV": "The film's work function less the substrate's, on the bare faces that join."}, "search": ["the learned potential PET-MAD, with D3's dispersion, relaxed 30 placings of 3 pairs of endings, and has a work of separation of 3.15 J/m² for this one", "Fe₃Al₂Si₄ ends, before relaxing and in one cell of its face, in FeAl, FeSi₂ at 1.4 Å, FeAl at 2.7 Å", "YSi₂ ends, before relaxing and in one cell of its face, in Si, Y at 0.4 Å, Si at 0.9 Å, Si at 2.6 Å"], "other_endings": ["in the same DFT with Fe₃Al₂Si₄ ending in Si, FeAl at 1.0 Å, FeSi₂ at 2.4 Å (the cut goes through a plane of Si₂, and leaves it partly filled, with Si), which ranks 0.87 J/m² behind: contact potential −1.13 eV and work of separation 2.18 J/m², with a bare work function of 5.20 eV for Fe₃Al₂Si₄ and Si–Fe nearest across (its joined cell's furthest atom, of Si, moved 2.42 Å; less sure, for a rearranged joined cell)", "in the same DFT with Fe₃Al₂Si₄ ending in Si₂, FeAl at 1.3 Å, FeSi₂ at 2.6 Å, which ranks 0.93 J/m² behind: contact potential −0.51 eV and work of separation 2.06 J/m², with a bare work function of 4.57 eV for Fe₃Al₂Si₄ and Si–Si nearest across (its joined cell's furthest atom, of Si, moved 0.68 Å)"], "bonding": "shortest distance across 2.26 Å (Si–Fe, the film's atom first); contacts within 1.17 times their covalent radii and 0.7 Å of both atoms' shortest: Si–Fe 13.7 per nm² at 2.26–2.78 Å, Si–Al 9.1 per nm² at 2.41–2.70 Å, Si–Si 1.5 per nm² at 2.45 Å, Y–Al 1.5 per nm² at 2.83 Å, Y–Fe 1.5 per nm² at 2.92 Å", "structure": {"cell_A": [[5.431, 6.052, 0.0], [-5.431, 6.052, 0.0], [0.0, 0.0, 40.32]], "symbols": "Si Si Al Fe Fe Si Si Fe Al Si Si Al Fe Fe Si Si Fe Al Si Si Al Fe Fe Si Si Fe Al Si Si Al Fe Fe Si Si Fe Al Si Si Al Fe Fe Si Si Fe Al Si Si Al Fe Fe Si Si Fe Al Si Si Al Fe Fe Si Si Fe Al Si Si Al Fe Fe Si Si Fe Al Si Si Al Fe Fe Si Si Fe Al Si Y Si Si Y Si Si Y Si Si Y Si Si Y Si Si Y Si Si Y Si Si Y Si Si Y Si Si Y Si Si Y Si Si Y Si Si Y Si Si Y Si Si Y Si", "substrate_atoms": 81, "positions_from_the_learned_potential_A": [[-0.0, 10.26, 6.71], [1.81, 8.29, 6.72], [-0.0, 6.69, 7.57], [-3.62, 4.21, 7.93], [1.81, 7.81, 9.12], [-0.0, 9.13, 9.13], [-0.0, 11.53, 9.09], [-3.62, 4.23, 10.35], [-0.0, 6.73, 10.49], [1.81, 8.22, 11.46], [0.0, 9.92, 11.72], [-3.62, 5.36, 12.68], [-0.0, 7.86, 12.84], [-0.0, 10.32, 14.07], [1.81, 8.97, 14.07], [1.81, 6.61, 14.07], [0.03, 7.86, 15.3], [-3.63, 5.33, 15.45], [-0.0, 9.91, 16.44], [1.84, 8.28, 16.72], [0.12, 6.74, 17.55], [-3.61, 4.25, 17.86], [1.88, 7.75, 19.03], [0.02, 9.06, 19.01], [-0.11, 11.48, 18.93], [1.28, 10.31, 20.49], [0.06, 6.76, 20.22], [1.81, 4.21, 6.71], [-1.81, 8.29, 6.72], [-3.62, 6.69, 7.57], [3.62, 4.21, 7.93], [-1.81, 7.81, 9.12], [1.81, 3.07, 9.13], [1.81, 5.48, 9.09], [3.62, 4.23, 10.35], [-3.62, 6.73, 10.49], [-1.81, 8.22, 11.46], [1.81, 3.86, 11.72], [3.62, 5.36, 12.68], [-3.62, 7.86, 12.84], [1.81, 4.27, 14.07], [-1.81, 8.97, 14.07], [-1.81, 6.61, 14.07], [-3.66, 7.84, 15.3], [3.62, 5.34, 15.46], [1.82, 3.84, 16.4], [-1.81, 8.18, 16.64], [-3.69, 6.77, 17.56], [3.6, 4.19, 17.75], [-1.84, 7.76, 18.91], [1.76, 3.05, 19.25], [1.88, 5.38, 19.11], [-1.68, 10.12, 20.2], [-3.69, 6.6, 20.15], [-1.81, 4.21, 6.71], [-0.0, 2.24, 6.72], [3.62, 6.69, 7.57], [-0.0, 4.21, 7.93], [-0.0, 1.76, 9.12], [-1.81, 3.07, 9.13], [-1.81, 5.48, 9.09], [-0.0, 4.23, 10.35], [3.62, 6.73, 10.49], [0.0, 2.17, 11.46], [-1.81, 3.86, 11.72], [-0.0, 5.36, 12.68], [3.62, 7.86, 12.84], [-1.81, 4.27, 14.07], [-0.0, 2.92, 14.07], [-0.0, 0.56, 14.07], [3.61, 7.88, 15.31], [0.02, 5.33, 15.44], [-1.8, 3.89, 16.46], [-0.04, 2.2, 16.71], [3.57, 6.71, 17.61], [0.08, 4.23, 17.82], [-0.17, 1.81, 19.06], [-2.01, 3.22, 19.37], [-1.71, 5.48, 18.71], [-0.22, 4.26, 20.35], [3.57, 6.63, 20.52], [0.12, 8.38, 33.61], [-2.01, 6.36, 32.91], [1.13, 6.36, 32.85], [-2.97, 8.37, 30.86], [0.22, 8.38, 30.45], [-2.1, 6.36, 30.01], [-0.47, 6.35, 28.29], [-2.78, 8.37, 27.84], [0.33, 8.37, 27.4], [1.86, 8.41, 25.61], [-0.44, 6.32, 25.31], [-2.61, 8.4, 24.69], [-1.93, 8.08, 21.26], [1.97, 4.39, 22.48], [-0.65, 6.08, 22.41], [0.12, 4.34, 33.61], [-2.01, 2.33, 32.91], [1.13, 2.32, 32.85], [-2.97, 4.34, 30.86], [0.22, 4.34, 30.45], [3.33, 8.37, 30.01], [-0.47, 2.32, 28.29], [-2.78, 4.33, 27.84], [0.33, 4.33, 27.4], [1.88, 4.33, 25.6], [-0.41, 2.3, 25.31], [-2.52, 4.24, 24.56], [-2.15, 4.46, 21.47], [-3.69, 6.38, 22.95], [0.15, 2.24, 21.37], [0.12, 0.31, 33.61], [3.42, 4.34, 32.91], [1.13, 10.39, 32.85], [2.46, 6.36, 30.86], [0.22, 0.31, 30.45], [3.33, 4.34, 30.01], [-0.47, 10.39, 28.29], [2.65, 6.35, 27.84], [-5.1, 6.35, 27.4], [-3.43, 6.31, 25.73], [-0.44, 10.44, 25.2], [2.71, 6.37, 24.74], [4.27, 6.78, 22.93], [1.6, 8.33, 22.63], [-0.44, 10.53, 22.06]], "relaxed_positions_A": [[-0.0, 10.26, 6.71], [1.81, 8.29, 6.72], [-0.0, 6.69, 7.57], [-3.62, 4.21, 7.93], [1.81, 7.81, 9.12], [0.0, 9.13, 9.13], [-0.0, 11.53, 9.09], [-3.62, 4.23, 10.35], [-0.0, 6.73, 10.49], [1.81, 8.22, 11.46], [0.0, 9.92, 11.72], [-3.62, 5.36, 12.68], [0.0, 7.86, 12.84], [0.0, 10.32, 14.07], [1.81, 8.97, 14.07], [1.81, 6.61, 14.07], [0.02, 7.88, 15.32], [-3.63, 5.34, 15.47], [-0.01, 9.91, 16.46], [1.84, 8.3, 16.72], [0.12, 6.76, 17.58], [-3.6, 4.27, 17.88], [1.88, 7.79, 19.06], [0.01, 9.09, 19.02], [-0.11, 11.49, 19.0], [1.31, 10.29, 20.5], [0.06, 6.82, 20.25], [1.81, 4.21, 6.71], [-1.81, 8.29, 6.72], [-3.62, 6.69, 7.57], [3.62, 4.21, 7.93], [-1.81, 7.81, 9.12], [1.81, 3.07, 9.13], [1.81, 5.48, 9.09], [3.62, 4.23, 10.35], [-3.62, 6.73, 10.49], [-1.81, 8.22, 11.46], [1.81, 3.86, 11.72], [3.62, 5.36, 12.68], [-3.62, 7.86, 12.84], [1.81, 4.27, 14.07], [-1.81, 8.97, 14.07], [-1.81, 6.61, 14.07], [-3.65, 7.85, 15.31], [3.62, 5.36, 15.47], [1.81, 3.84, 16.41], [-1.81, 8.2, 16.66], [-3.7, 6.78, 17.59], [3.57, 4.2, 17.8], [-1.85, 7.78, 18.94], [1.76, 3.08, 19.24], [1.87, 5.42, 19.18], [-1.69, 10.14, 20.25], [-3.68, 6.6, 20.19], [-1.81, 4.21, 6.71], [-0.0, 2.24, 6.72], [3.62, 6.69, 7.57], [-0.0, 4.21, 7.93], [-0.0, 1.76, 9.12], [-1.81, 3.07, 9.13], [-1.81, 5.48, 9.09], [-0.0, 4.23, 10.35], [3.62, 6.73, 10.49], [0.0, 2.17, 11.46], [-1.81, 3.86, 11.72], [0.0, 5.36, 12.68], [3.62, 7.86, 12.84], [-1.81, 4.27, 14.07], [0.0, 2.92, 14.07], [0.0, 0.56, 14.07], [3.62, 7.89, 15.32], [0.02, 5.36, 15.46], [-1.79, 3.89, 16.48], [-0.04, 2.22, 16.73], [3.57, 6.73, 17.65], [0.08, 4.26, 17.83], [-0.14, 1.82, 19.09], [-1.97, 3.25, 19.37], [-1.72, 5.51, 18.73], [-0.16, 4.31, 20.36], [3.59, 6.67, 20.55], [0.17, 8.36, 33.69], [-1.96, 6.35, 33.0], [1.18, 6.34, 32.93], [-2.92, 8.36, 30.95], [0.27, 8.36, 30.54], [-2.05, 6.34, 30.1], [-0.42, 6.34, 28.37], [-2.74, 8.36, 27.93], [0.38, 8.35, 27.48], [1.84, 8.39, 25.65], [-0.41, 6.33, 25.39], [-2.58, 8.38, 24.77], [-1.94, 8.1, 21.3], [2.02, 4.37, 22.6], [-0.62, 6.09, 22.44], [0.17, 4.33, 33.69], [-1.96, 2.31, 33.0], [1.18, 2.31, 32.93], [-2.92, 4.32, 30.95], [0.27, 4.33, 30.54], [3.38, 8.36, 30.1], [-0.42, 2.3, 28.37], [-2.74, 4.32, 27.93], [0.38, 4.32, 27.48], [1.84, 4.3, 25.65], [-0.42, 2.28, 25.4], [-2.56, 4.28, 24.71], [-2.11, 4.45, 21.5], [-3.66, 6.37, 23.01], [0.1, 2.29, 21.41], [0.17, 0.29, 33.69], [3.47, 4.33, 33.0], [1.18, 10.38, 32.93], [2.51, 6.34, 30.95], [0.27, 0.29, 30.54], [3.38, 4.33, 30.1], [-0.42, 10.37, 28.37], [2.69, 6.34, 27.93], [-5.05, 6.34, 27.48], [-3.45, 6.33, 25.78], [-0.42, 10.41, 25.3], [2.75, 6.34, 24.83], [4.3, 6.8, 22.97], [1.64, 8.39, 22.73], [-0.38, 10.54, 22.1]], "largest_force_eV_per_A": 0.037}, "notes_on_the_results": {"warnings": ["The joined cell has rearranged, moving an atom of Si in YSi₂ by 2.0 Å, and another search could end elsewhere.", "The crystals have begun to react or mix, and the values include that. These atoms have lost at least half of their shortest bonds to their own crystal, and are bonded to the other: 2 Si of YSi₂ (from Si to Fe)."]}, "run_times": ["structure search with the learned potential PET-MAD and D3 (126 atoms): 218 s on 16 vCPUs (AMD EPYC).", "r²SCAN+rVV10 relaxation of a slab in our DFT code, 7 runs (45 to 126 atoms): 44 to 241 s each on 16 vCPUs (AMD EPYC, Intel Xeon).", "r²SCAN+rVV10 single point of a slab in our DFT code, 7 runs (45 to 126 atoms): 21 to 308 s each on 16 vCPUs (AMD EPYC, Intel Xeon)."]}